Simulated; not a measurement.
{"formula": "CuGaO2", "space_group": "R-3m", "property": "point defect", "of": {"defect": "Cu vacancy"}, "method": {"name": "HSE06 supercell at one k-point, with the atoms held where r²SCAN left them after a search in PBEsol, and corrected for its size", "program": "VASP 6.6.1, with our DFT code for the band gap and the permittivities, and pydefect 0.10.1 for the correction", "known_error": "This sort of defect wasn't checked systematically, but donors' levels deeper than 0.1 eV were 0.3 eV from measured ones on average, and anion vacancies' 0.5 eV."}, "notes": ["Charges from +1 to −1 were calculated, in a supercell of 80 atoms whose images lie 10.3 Å apart. There, at one mean-value k-point, away from Γ, VASP relaxed nine defect structures with PBEsol, and then, with r²SCAN, the best at each charge that the defect held. A relaxation stops, often at its first step in the second functional, once it is predicted to gain under 4 meV more in the first or 8 meV in the second, and that gain is counted. One that runs out of steps may have up to 50 meV left. The size correction (after Kumagai and Oba) uses a static permittivity of 6.9 to 11.3 by axis.", "The remaining notes are on the crystal's structure and ground state.", "r²SCAN puts Cu's and Ag's filled d levels too high, so such a compound's gap is typically 0.8 to 1.5 eV too narrow, and can close."], "caution": "Some of these results are doubtful; see the notes after them.", "values": {"host_band_gap_eV": 2.45, "stable_charges": [0, -1], "transition_levels": [{"charges": "0/-1", "above_valence_band_eV": null, "below_conduction_band_eV": null}]}, "structure": {"cell": {"a": 2.966, "c": 17.149}, "sites": [["Cu", "3a", 0, 0, 0], ["Ga", "3b", 0, 0, 0.5], ["O", "6c", 0, 0, 0.1079]], "relaxed_in": "r²SCAN", "starting_structure": "a calculated one from the Materials Project"}, "ground_state": {"method": "r²SCAN", "program": "our DFT code", "energy_above_hull_meV_per_atom": 0, "magnetic_order": "none"}, "notes_on_the_results": {"notes": ["VASP then ran HSE06 on two of the defect's structures and on the perfect cell, with the atoms held. Those are the states that were stable in r²SCAN or might become so, and the hybrid hasn't tested any other charge. The valence-band top is the perfect cell's highest level, moved by r²SCAN's step from its k-point to the true top, and the gap of 2.5 eV is HSE06's by our DFT code.", "A carrier is widely spread in the hybrid. In so small a cell its exchange with itself and the size correction then make its level too deep, so that isn't settled. In our tests such acceptors came out 0.15 to 0.35 eV deeper than measured.", "As the Fermi level rises through the gap, the defect's charge goes from 0 to −1. (0/−1) isn't settled, and came out 0.32 eV above the valence-band top and 2.13 eV below the conduction-band bottom. No positive state was found to be stable in the gap.", "Counting from the valence-band top, the study from r²SCAN's energies, in the same gap, has (0/−1) not settled.", "At a charge of −1, its 2 nearest O (at first 1.85 Å away) move by under 0.05 Å on average. At a charge of 0, with one unpaired electron, its 2 nearest O (at first 1.85 Å away) move by under 0.05 Å on average.", "At a charge of 0 a carrier has a wide orbital, which in so small a cell gains up to 0.15 eV too much by exchange with itself, so it may be bound that much less.", "HSE06 often makes so wide a gap too narrow, by a few tenths of an eV or, in the widest, by over 2 eV, so levels may lie further from one edge or both than is given, and one just inside the true gap may be missed."]}, "run_times": {"this_property": ["Our DFT code, r²SCAN single point (4 atoms, 256 k-points): 2 s on 4 vCPUs (AMD EPYC).", "Our DFT code, HSE06 single point with band energies (4 atoms, 432 k-points, bands at 2 k-points): 19 s on 16 vCPUs (AMD EPYC).", "Our DFT code, r²SCAN single point with band energies (4 atoms, 400 k-points, bands at 4 k-points): 3 s on 4 vCPUs (AMD EPYC).", "Our DFT code, r²SCAN DFPT Γ-point phonons, permittivity and Born charges with their ground state (4 atoms, 432 k-points, further k-points of its own for the field's response): 21 s on 4 vCPUs (AMD EPYC).", "pydefect, finite-size charge corrections, 9 runs: 2 to 4 s each on 4 vCPUs, summing to 25 s.", "Its runs, timed or not, include those on the perfect crystal, and the semilocal search for the defect's structures."]}}